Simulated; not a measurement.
{"formula": "AgVO3", "space_group": "C2/c", "property": "electric field gradients and quadrupole couplings", "method": {"name": "r²SCAN", "program": "dft", "known_error": "In our tests on 74 crystals, 83 quadrupole couplings of various elements lay typically 10% from the measured ones, and within 25% four times in five, though small ones can be far off."}, "notes": ["The gradients are for atoms at rest. Vzz is the tensor's principal value of largest size. A coupling is the size of eQVzz/h, for the isotope's tabulated quadrupole moment Q (Stone, IAEA, INDC(NDS)-0833, 2021). A site's number counts its element's sites in the structure's order.", "The remaining notes are on the crystal's structure and ground state.", "r²SCAN puts Cu's and Ag's filled d levels too high, so such a compound's gap is typically 0.8 to 1.5 eV too narrow, and can close."], "caution": "The crystal's structure or ground state is in some doubt; see the notes after the results.", "structure": {"cell": {"a": 10.722, "b": 9.977, "c": 5.771, "beta": 110.77}, "sites": [["Ag", "4e", 0, 0.0881, 0.25], ["Ag", "4e", 0, 0.759, 0.25], ["V", "8f", 0.1849, 0.4167, 0.2339], ["O", "8f", 0.1305, 0.2628, 0.1414], ["O", "8f", 0.1492, 0.0815, 0.6573], ["O", "8f", 0.1313, 0.4674, 0.48]], "relaxed_in": "r²SCAN", "starting_structure": "a measured one from the Crystallography Open Database"}, "values": {"sites": {"Ag1": {"Vzz_1e21_V_per_m2": -3.41, "asymmetry": 0.22}, "Ag2": {"Vzz_1e21_V_per_m2": -9.65, "asymmetry": 0.43}, "V": {"Vzz_1e21_V_per_m2": -3.24, "asymmetry": 0.25, "Vzz_axis": "at 24° to its shortest bond (to O)", "isotope": "51V", "quadrupole_coupling_size_MHz": 4.08, "highest_NQR_line_MHz": 0.868}, "O1": {"Vzz_1e21_V_per_m2": -4.39, "asymmetry": 0.4, "isotope": "17O", "quadrupole_coupling_size_MHz": 2.71, "highest_NQR_line_MHz": 0.791}, "O2": {"Vzz_1e21_V_per_m2": -3.36, "asymmetry": 0.17, "isotope": "17O", "quadrupole_coupling_size_MHz": 2.08, "highest_NQR_line_MHz": 0.62}, "O3": {"Vzz_1e21_V_per_m2": 3.47, "asymmetry": 0.61, "isotope": "17O", "quadrupole_coupling_size_MHz": 2.15, "highest_NQR_line_MHz": 0.607}}}, "ground_state": {"method": "r²SCAN", "program": "dft", "energy_above_hull_meV_per_atom": 5, "magnetic_order": "none"}, "notes_on_the_results": {"notes": ["By Löwdin's projections, V's d orbitals hold 3.27 electrons, and dxy + dx²−y² − (dxz + dyz)/2 − dz² is −0.17, with z along the axis of Vzz. These counts move charge from anions to cations, so they compare only between sites with like neighbours, and to about 0.03 electron. A positive imbalance makes Vzz more positive, but uneven p orbitals, which aren't counted, often outweigh it.", "The remaining notes are on the crystal's structure and ground state.", "The crystal's relaxation moved far from the starting structure.", "The crystal lies 5 meV per atom above another structure of this formula, one from the Materials Project in space group Cm."]}, "run_times": {"this_property": ["r²SCAN single point with electric field gradients (20 atoms, 144 k-points): 11 s on 16 vCPUs (AMD EPYC).", "r²SCAN single point (20 atoms, 144 k-points): 11 s on 16 vCPUs (AMD EPYC).", "Together these used 5.9 vCPU-minutes."]}}